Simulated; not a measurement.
{"material": "Al0.67Sc0.33N with Y on 4.17% of the cation sites, stress-free", "wanted": "its permittivity, stiffness and piezoelectric constants", "series": ["Wurtzites with 2 Y on cation sites, in a cell of 48 formula units, stress-free: the host changes", "Al0.67Sc0.33N with 2 X on cation sites, in a cell of 48 formula units, stress-free: the element X changes", "Al0.67Sc0.33N with n Y on cation sites, in a cell of 48 formula units, stress-free: the number n changes"], "method": "Plane-wave PAW DFT in our DFT code, at 0 K, in a neutral periodic cell of 48 formula units, Al30Sc16Y2N48, with a smooth cutoff centred at 570 eV (510 in HSE06). Structures were searched with the learned potential PET-MAD, and relaxed on the forces of r²SCAN+rVV10. The cations are in one fixed quasi-random arrangement. The cell's a and c are relaxed, and it keeps its hexagonal shape. Values in r²SCAN, PBEsol, LDA and HSE06 are each relaxed again in that functional, on its own lattice. Gaps are between the last filled and the first empty level on four k-points that include Γ, after a search for lower electronic states. Optical permittivities and Born charges are by perturbation theory, on k-points that our DFT code refines. The ions' harmonic response, the stiffness and the Berry phases are by finite differences on the k-point (¼, ¼, ¼), and in HSE06 on those four points.", "definitions": "Permittivities are relative and at fixed strain, stiffnesses are at fixed field, and piezoelectric constants are the proper ones. All are those of one domain, with no part from moving walls, hopping defects or a change of phase. Axis 3 is c, from a cation to the anion that it bonds along c, and the tensors are averaged about it. d33f = e33/C33 and e31f = e31 − e33·C13/C33 are a clamped film's, kt² = e33²/(e33² + ε₀·ε33·C33), and the sound speed is the longitudinal one at open circuit. The effective polar frequency is that at which one vibration with all the Born charges' strength would give the ions' part of the permittivity. The shifts are means along axis 3, for a field or a strain along it, and linearity is tested only there. Coordinations are Hoppe's effective ones.", "known_errors": ["Mean errors of r²SCAN+rVV10 against measurements at room temperature, with marks that were set beforehand: undoped wurtzites' stiffness, 5% on 15 values (mark 10%); undoped wurtzites' piezoelectric constants, 17% on 6 values (mark 20%); undoped wurtzites' static permittivity, 8% on 5 values (mark 15%); AlScN's stiffness, 5% on 14 values (mark 10%) and 8% on 6 changes with doping (mark 50%); AlScN's piezoelectric constants e, 10% on 11 values (mark 20%) and 22% on 2 changes with doping (mark 50%); AlScN's piezoelectric constants d, 13% on 7 values (mark 30%); d33 in wurtzite alloys other than AlScN, 57% on 4 values (mark 30%), which misses; their gain in d33, 37% on 6 changes with doping (mark 50%); AlN alloys' coupling, 36% on 7 values (mark 30%) and 65% on 2 changes with doping (mark 50%), which misses; AlN alloys' sound speed, 6% on 5 values (mark 7%) and 20% on 3 changes with doping (mark 50%); AlN alloys' static permittivity, 19% on 8 values (mark 20%); wurtzites' optical permittivity, 12% on 11 values (mark 10%) and 37% on 5 changes with doping (mark 50%), which misses.", "For AlN and its alloys alone, the sizes were off by these amounts: static permittivity −35 to +15% (9 values); constants e −13 to +24% (14 values); constants d −22 to +28% (9 values); coupling −4 to +94% (7 values); stiffness −16 to +14% (19 values); optical permittivity −6 to −3% (3 values).", "Most alloys' measured values are films' or resonators', and laboratories differ by up to about half, so that error may not all be the method's. Strained films, GaN's piezoelectric constants and hosts other than AlN, GaN and ZnO weren't checked against measurements.", "Against denser k-meshes, in three alloys, the semilocal permittivities, stiffnesses and e33 moved by 0.2% at most, and the shears' e by under 2%.", "In 8 polar cells VASP, along our DFT code's patterns of shifts, differed on average by 12.6% in the ions' part of ε33, 1.2% in e33 and 0.3% in C33.", "In 12 nitride alloys, the standard deviation between two or three quasi-random arrangements was 0 to 8% in e33, 1 to 12% in d33f and 0 to 5% in ε33."], "phases": {"wurtzite": {"static_permittivity_33": {"r²SCAN+rVV10": 13.58, "r²SCAN": 13.54, "PBEsol": 14.67, "LDA": 14.53, "HSE06": 13.42}, "static_permittivity_11": {"r²SCAN+rVV10": 9.75, "r²SCAN": 9.79, "PBEsol": 10.32, "LDA": 10.13, "HSE06": 9.53}, "optical_permittivity_33": {"r²SCAN+rVV10": 5.31, "r²SCAN": 5.28, "PBEsol": 5.84, "LDA": 5.79, "HSE06": 5.04}, "optical_permittivity_11": {"r²SCAN+rVV10": 5.09, "r²SCAN": 5.07, "PBEsol": 5.55, "LDA": 5.51, "HSE06": 4.83}, "e33_C_per_m2": {"r²SCAN+rVV10": 2.62, "r²SCAN": 2.51, "PBEsol": 2.82, "LDA": 2.98, "HSE06": 2.63}, "e31_C_per_m2": {"r²SCAN+rVV10": -0.76, "r²SCAN": -0.72, "PBEsol": -0.79, "LDA": -0.83, "HSE06": -0.74}, "e15_C_per_m2": {"r²SCAN+rVV10": -0.25, "r²SCAN": -0.24, "PBEsol": -0.25, "LDA": -0.26, "HSE06": -0.23}, "d33_pm_per_V": {"r²SCAN+rVV10": 26.3, "r²SCAN": 23.8, "PBEsol": 35.8, "LDA": 39.5, "HSE06": 26.5}, "d31_pm_per_V": {"r²SCAN+rVV10": -9.5, "r²SCAN": -8.6, "PBEsol": -12.7, "LDA": -14.0, "HSE06": -9.5}, "d15_pm_per_V": {"r²SCAN+rVV10": -2.4, "r²SCAN": -2.3, "PBEsol": -2.6, "LDA": -2.6, "HSE06": -2.3}, "d33f_pm_per_V": {"r²SCAN+rVV10": 13.38, "r²SCAN": 12.57, "PBEsol": 16.35, "LDA": 17.09, "HSE06": 13.54}, "e31f_C_per_m2": {"r²SCAN+rVV10": -2.54, "r²SCAN": -2.36, "PBEsol": -2.94, "LDA": -3.23, "HSE06": -2.54}, "thickness_coupling_kt2_percent": {"r²SCAN+rVV10": 22.6, "r²SCAN": 20.8, "PBEsol": 26.2, "LDA": 28.4, "HSE06": 23.1}, "C33_GPa": {"r²SCAN+rVV10": 196, "r²SCAN": 200, "PBEsol": 172, "LDA": 175, "HSE06": 194}, "C11_GPa": {"r²SCAN+rVV10": 298, "r²SCAN": 297, "PBEsol": 283, "LDA": 297, "HSE06": 301}, "C12_GPa": {"r²SCAN+rVV10": 151, "r²SCAN": 147, "PBEsol": 149, "LDA": 160, "HSE06": 149}, "C13_GPa": {"r²SCAN+rVV10": 133, "r²SCAN": 130, "PBEsol": 131, "LDA": 140, "HSE06": 133}, "C44_GPa": {"r²SCAN+rVV10": 101, "r²SCAN": 100, "PBEsol": 96, "LDA": 101, "HSE06": 103}, "sound_speed_along_c_km_per_s": {"r²SCAN+rVV10": 8.5, "r²SCAN": 8.51, "PBEsol": 8.16, "LDA": 8.24, "HSE06": 8.5}, "gap_eV": {"r²SCAN+rVV10": 3.65, "r²SCAN": 3.68, "PBEsol": 3.17, "LDA": 3.12, "HSE06": 4.52}, "lattice_constants_A": {"r²SCAN+rVV10": [3.296, 5.001], "r²SCAN": [3.297, 5.023], "PBEsol": [3.303, 4.973], "LDA": [3.281, 4.914], "HSE06": [3.297, 5.002]}, "what_explains_them_in_r²SCAN+rVV10": {"c_over_a": 1.517, "mean_u": 0.3981, "least_and_most_buckling_of_a_column_A": [0.24, 0.63], "volume_per_cation_site_A3": 23.52, "density_g_per_cm3": 3.499, "by_element": {"Al": {"coordination": 4.0, "bond_A": 1.911, "bader_charge_e": 2.49, "born_charge_11_33_e": [2.65, 2.75], "shift_against_N_pm_per_MV_per_cm": 0.28, "shift_against_N_pm_per_percent_of_strain": 1.07}, "Sc": {"coordination": 4.0, "bond_A": 2.08, "bader_charge_e": 1.88, "born_charge_11_33_e": [3.01, 3.27], "shift_against_N_pm_per_MV_per_cm": 0.48, "shift_against_N_pm_per_percent_of_strain": 2.33}, "Y": {"coordination": 4.2, "bond_A": 2.218, "bader_charge_e": 1.97, "born_charge_11_33_e": [3.23, 3.38], "shift_against_N_pm_per_MV_per_cm": 0.45, "shift_against_N_pm_per_percent_of_strain": 1.97}, "N": {"coordination": 3.7, "bond_A": 1.957, "bader_charge_e": -2.27, "born_charge_11_33_e": [-2.79, -2.95]}}, "largest_shear_stress_that_the_held_shape_leaves_GPa": 0.5, "effective_polar_frequency_11_33_per_cm": [598, 473], "ions'_part_of_the_permittivity_33": {"linear": 8.27, "between fields of ±1 MV/cm": 8.25}, "with_the_ions_clamped": {"e33_C_per_m2": -0.5, "C33_GPa": 353}, "ions'_part_of_e33_C_per_m2": {"linear": 3.12, "between strains of ±0.5%": 3.12}}}}, "changes": {"from": "AlN with Sc on 33.3% of the cation sites, stress-free", "the wurtzite phase's static permittivity along c": {"r²SCAN+rVV10": 0.65, "r²SCAN": 0.65, "PBEsol": 0.76, "LDA": 0.77, "HSE06": 0.64, "methods_agree_on_the_sign": "yes"}, "the wurtzite phase's e33, in C/m²": {"r²SCAN+rVV10": 0.1, "r²SCAN": 0.1, "PBEsol": 0.13, "LDA": 0.13, "HSE06": 0.1, "methods_agree_on_the_sign": "yes"}, "the wurtzite phase's d33 with its plane clamped, in pm/V": {"r²SCAN+rVV10": 1.32, "r²SCAN": 1.25, "PBEsol": 1.83, "LDA": 1.8, "HSE06": 1.37, "methods_agree_on_the_sign": "yes"}, "the wurtzite phase's thickness coupling kt², in %": {"r²SCAN+rVV10": 1.6, "r²SCAN": 1.5, "PBEsol": 2.2, "LDA": 2.0, "HSE06": 1.7, "methods_agree_on_the_sign": "yes"}, "the wurtzite phase's C33, in GPa": {"r²SCAN+rVV10": -13, "r²SCAN": -13, "PBEsol": -13, "LDA": -12, "HSE06": -14, "methods_agree_on_the_sign": "yes"}}, "r²SCAN+rVV10_structure_of_the_wurtzite_phase": {"cell_A": [[9.887, 0.0, 0.0], [0.0, 11.417, 0.0], [0.0, 0.0, 10.003]], "fractional_positions": {"Al": "0.9988 0.0109 0.0029; 0.1673 0.2428 0.9999; 0.9992 0.1586 0.2516; 0.9954 0.0045 0.5026; 0.1527 0.2533 0.5041; 0.9970 0.1609 0.7530; 0.1671 0.4125 0.7567; 0.1620 0.9284 0.2539; 0.9974 0.4983 0.5153; 0.9992 0.6705 0.7542; 0.1633 0.9255 0.7536; 0.3345 0.1702 0.2631; 0.5050 0.4095 0.2581; 0.5115 0.2493 0.5004; 0.3398 0.4951 0.0099; 0.5009 0.7481 0.9987; 0.5085 0.9217 0.2583; 0.5129 0.7530 0.5060; 0.5023 0.9136 0.7469; 0.8322 0.2431 0.0060; 0.6662 0.1608 0.2582; 0.6721 0.9971 0.5047; 0.8333 0.2379 0.5011; 0.6728 0.1547 0.7473; 0.6585 0.4989 0.0062; 0.8315 0.9261 0.2572; 0.6686 0.5061 0.5018; 0.8295 0.7520 0.5155; 0.6648 0.6726 0.7543; 0.8395 0.9236 0.7469", "Sc": "0.1639 0.4032 0.2407; 0.9981 0.4914 0.9851; 0.1692 0.7603 0.9842; 0.1627 0.7569 0.5100; 0.3347 0.0019 0.0061; 0.5033 0.2525 0.9995; 0.3363 0.9997 0.4828; 0.3309 0.1665 0.7321; 0.4983 0.4174 0.7430; 0.3398 0.6748 0.2406; 0.3317 0.4950 0.4855; 0.3397 0.6642 0.7474; 0.6692 0.9989 0.9954; 0.8265 0.4056 0.2489; 0.8280 0.7599 0.9815; 0.6636 0.6735 0.2439", "Y": "0.9956 0.6733 0.2470; 0.8248 0.4052 0.7379", "N": "0.9966 0.0011 0.1949; 0.1669 0.2263 0.1914; 0.9976 0.1649 0.4416; 0.1452 0.4118 0.4481; 0.0037 0.0016 0.6915; 0.1447 0.2555 0.6938; 0.9988 0.1728 0.9451; 0.1843 0.4055 0.9526; 0.9948 0.4899 0.1886; 0.1756 0.7741 0.1945; 0.9863 0.6611 0.4733; 0.1492 0.9261 0.4412; 0.0149 0.5081 0.7124; 0.1588 0.7603 0.7220; 0.9984 0.6667 0.9474; 0.1558 0.9375 0.9413; 0.3388 0.0057 0.2272; 0.5019 0.2456 0.2119; 0.3308 0.1866 0.4583; 0.5188 0.4104 0.4493; 0.3340 0.9864 0.6947; 0.5202 0.2413 0.6909; 0.3276 0.1709 0.9401; 0.4991 0.4258 0.9501; 0.3451 0.4902 0.2069; 0.5018 0.7712 0.1859; 0.3466 0.6775 0.4574; 0.5200 0.9107 0.4463; 0.3185 0.4906 0.6912; 0.5143 0.7568 0.6938; 0.3438 0.6566 0.9618; 0.4983 0.9035 0.9355; 0.6666 0.0036 0.2058; 0.8319 0.2288 0.1962; 0.6686 0.1603 0.4472; 0.8320 0.4116 0.4732; 0.6675 0.9940 0.6973; 0.8344 0.2174 0.6858; 0.6773 0.1693 0.9360; 0.8131 0.4052 0.9652; 0.6535 0.4955 0.1960; 0.8218 0.7756 0.1871; 0.6728 0.6695 0.4531; 0.8358 0.9168 0.4522; 0.6557 0.5217 0.6878; 0.8328 0.7551 0.7109; 0.6545 0.6588 0.9467; 0.8489 0.9338 0.9328"}}, "run_times": ["one phase's search with PET-MAD, and its r²SCAN+rVV10 relaxations in our DFT code, 2 runs (96 atoms): 172 to 273 s each on 4 vCPUs (AMD EPYC).", "r²SCAN+rVV10 relaxations and responses to fields and strains, for 1 phase, in our DFT code (96 atoms): 660 s on 16 vCPUs (AMD EPYC).", "the phases relaxed again in r²SCAN, in our DFT code, with steps from PET-MAD (96 atoms): 55 s on 8 vCPUs (AMD EPYC).", "r²SCAN relaxations and responses to fields and strains, for 1 phase, in our DFT code (96 atoms): 628 s on 16 vCPUs (AMD EPYC).", "the phases relaxed again in PBEsol, in our DFT code, with steps from PET-MAD (96 atoms): 61 s on 8 vCPUs (AMD EPYC).", "PBEsol relaxations and responses to fields and strains, for 1 phase, in our DFT code (96 atoms): 382 s on 16 vCPUs (AMD EPYC).", "the phases relaxed again in LDA, in our DFT code, with steps from PET-MAD (96 atoms): 49 s on 8 vCPUs (AMD EPYC).", "LDA relaxations and responses to fields and strains, for 1 phase, in our DFT code (96 atoms): 311 s on 16 vCPUs (AMD EPYC).", "HSE06 relaxations and responses to fields and strains, for 1 phase, in our DFT code (96 atoms): 132 s on one H200."]}